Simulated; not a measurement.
{"title": "On SrF₂(111), one Sr atom takes 1 C₂H₅ in exchange for the surface's halide", "sort": "ligand exchange", "process": "A model of a step in thermal atomic layer etching. Materials and reagents are varied systematically, so this pair needn't be a known or workable etch.", "surface": "SrF₂(111). The reacting atom is one of the top Sr atoms, chosen for its low coordination. It starts with 7 F as neighbours, of which no F is terminal.", "notation": "Each energy is that of its equation's right side less the left, so it's negative where energy is released. What isn't in square brackets is a gas.", "series": [{"series": "On fluorides and fluorinated surfaces, a metal atom takes 1 C₂H₅ in exchange for the surface's halide", "what_changes": "the surface", "here": "SrF₂(111)"}, {"series": "On the (111) face of a fluorite difluoride, a metal atom takes 1 C₂H₅ in exchange for the surface's halide", "what_changes": "the compound", "here": "SrF₂"}, {"series": "On SrF₂(111), one Sr atom takes 1 of an anionic ligand in exchange for the surface's halide", "what_changes": "the ligand", "here": "C₂H₅"}, {"series": "On SrF₂(111), one Sr atom takes one C₂H₅ after another", "what_changes": "their number", "here": 1}], "method": {"slab": "The slab was cut from the crystal, at r²SCAN+rVV10's lattice, as a stoichiometric and nonpolar one whose ending the learned potential PET-MAD chose. Both its sides were relaxed in r²SCAN+rVV10 before its lowest atoms were held. For this record DFT relaxed all but the 18 held atoms of the slab's 81 (Sr₂₇F₅₄), in a periodic cell of 12.23 by 12.23 Å at 60° (1.29 nm²) that is 27.5 Å high.", "dft": "Plane-wave PAW DFT in our DFT code, with a cutoff of 570 eV (around which the plane waves fade out), the Γ point alone, Gaussian smearing of 0.02 eV and a dipole correction. Each gas is one molecule in a box, at the same cutoff. Structures were converged on r²SCAN+rVV10's own forces, to 0.03 eV/Å unless a doubt says otherwise, by our optimiser, in which a learned potential only chooses the next point. Each energy is then a single point with a search for lower electronic states, magnetic ones included. The values in HSE06-D3(BJ), rev-vdW-DF2, RPBE and ωB97M-V are such single points on r²SCAN+rVV10's structures, and not those methods' own minima or saddles. RPBE has no dispersion term, so can put a state that dispersion binds, as it does a large adsorbed molecule, far too high.", "search": "Each changed surface was searched with the potential PET-MAD-S 1.6, learned from r²SCAN without spin, with D3(BJ) added, in 144 to 480 relaxations from random starts, short hot dynamics, ligands placed anew and hops of anions. Only forms in which every ligand is whole and bonded to the reacting atom, and no other metal atom has moved by over 1.6 Å, were counted. Those counts include a deeper search, from new starts and with more moves of anions, for the surface without its Sr atom and 2 F. The vacancy was also searched without the limit on moves, which gained 0.1 eV at most. Molecules' shapes and spins were searched with the learned potential OrbMol-v2. DFT relaxed the lowest one or few of each, and its own lowest is given. A lower form may exist.", "crystal": "The bulk crystal is SrF₂ in the space group Fm-3m, relaxed in r²SCAN+rVV10, with a 6×6×6 mesh of k-points."}, "known_errors": ["This sort missed our check against the temperatures at which chlorosilanes and TiCl₄ begin to etch fluoride powders, which tests only an order. Over 17 cases, the energy of an atom's whole removal from one flat face in r²SCAN+rVV10 put 28 of 38 like pairs (74%) in the measured order, where the mark was 75% and chance gives 50%. Those cases rest on seven slabs, and no other ligand or sort of surface was tested.", "A search with twice the effort and another seed led DFT to a form of one of the changed surfaces over 0.1 eV lower in 11 of 46 repeated cases (by up to 1.33 eV). Those repeats were made without any deeper search. On halides, slabs with 1.5 to 2.1 times the atoms changed 12 cases' energies by 0.076 eV on average (2.1% of their mean size), and by at most 0.22. VASP, on the same structures and where it found the same total moments, changed 26 cases' energies by 0.035 eV on average (1.3% of their mean size), and by at most 0.18. A finer k-mesh changed 24 cases' energies by 0.007 eV on average (0.2% of their mean size), and by at most 0.08.", "With two or more ligands on the atom, one search alone can miss a far lower form. ", "Molecules and crystals passed our check of the changes between like cases, against measured or tabulated enthalpies, which include the vibrations that these energies lack. r²SCAN+rVV10's mean errors, with their shares of the enthalpies' mean size, were 0.17 eV (5%) for 19 sublimations of halides, 0.10 eV (9%) for 13 gaseous dimers and adducts, 0.31 eV (33%) for 9 gas reactions that each exchange two to four F for Cl (half of it from InF₃ alone) and 0.33 eV (35%) for 4 reactions that form gaseous acetylacetonates. In the first two groups its values mostly lie above the enthalpies. On r²SCAN+rVV10's structures the four shares were 4, 8, 50 and 52% in HSE06-D3(BJ); 11, 10, 39 and 46% in rev-vdW-DF2; 43, 42, 41 and 53% in RPBE; 4, 5, 35 and 24% in ωB97M-V.", "Energies are electronic ones, extrapolated to no smearing, with no zero-point, thermal or entropy terms and no spin–orbit coupling. They hold for this slab and coverage, and the slab's size wasn't varied for this case.", "These are differences between minima. No barrier was calculated, nor any decomposition of the ligands, and each gas is the one written molecule, though some would condense or form larger ones."], "values": [{"quantity": "energy to take up the last ligand from its acid", "definition": "[the starting surface] + C₂H₆ → [the surface with 1 C₂H₅ on its Sr atom and 1 F fewer] + HF", "eV": {"r²SCAN+rVV10": 3.31, "HSE06-D3(BJ)": 3.16, "rev-vdW-DF2": 3.28, "RPBE": 3.54, "ωB97M-V": 3.25}, "agreement": "The 4 methods with dispersion agree on the sign, and span 0.15 eV, or 5% of r²SCAN+rVV10's value. RPBE, without dispersion, has the same sign as r²SCAN+rVV10."}, {"quantity": "energy for the atom to leave with its ligands", "definition": "[the surface with 1 C₂H₅ on its Sr atom and 1 F fewer] → [the surface without its Sr atom and 2 F] + SrF(C₂H₅)", "eV": {"r²SCAN+rVV10": 6.38, "HSE06-D3(BJ)": 6.3, "rev-vdW-DF2": 5.78, "RPBE": 4.37, "ωB97M-V": 6.49}, "agreement": "The 4 methods with dispersion agree on the sign, and span 0.71 eV, or 11% of r²SCAN+rVV10's value. RPBE, without dispersion, has the same sign as r²SCAN+rVV10."}, {"quantity": "energy for the atom to leave as its plain halide", "definition": "[the starting surface] → [the surface without its Sr atom and 2 F] + SrF₂", "eV": {"r²SCAN+rVV10": 6.8, "HSE06-D3(BJ)": 6.65, "rev-vdW-DF2": 6.22, "RPBE": 5.05, "ωB97M-V": 6.88}, "agreement": "The 4 methods with dispersion agree on the sign, and span 0.66 eV, or 10% of r²SCAN+rVV10's value. RPBE, without dispersion, has the same sign as r²SCAN+rVV10."}, {"quantity": "energy of the whole removal from this site", "definition": "[the starting surface] + C₂H₆ → [the surface without its Sr atom and 2 F] + SrF(C₂H₅) + HF", "eV": {"r²SCAN+rVV10": 9.69, "HSE06-D3(BJ)": 9.46, "rev-vdW-DF2": 9.05, "RPBE": 7.91, "ωB97M-V": 9.75}, "agreement": "The 4 methods with dispersion agree on the sign, and span 0.70 eV, or 7% of r²SCAN+rVV10's value. RPBE, without dispersion, has the same sign as r²SCAN+rVV10."}, {"quantity": "energy of the whole removal from the bulk crystal", "definition": "[one Sr atom's share of the bulk crystal] + C₂H₆ → SrF(C₂H₅) + HF", "eV": {"r²SCAN+rVV10": 7.54, "HSE06-D3(BJ)": 7.4, "rev-vdW-DF2": 7.03, "RPBE": 6.15, "ωB97M-V": 7.51}, "agreement": "The 4 methods with dispersion agree on the sign, and span 0.51 eV, or 7% of r²SCAN+rVV10's value. RPBE, without dispersion, has the same sign as r²SCAN+rVV10."}, {"quantity": "energy to take up the last ligand from another reagent", "definition": "[the starting surface] + Zn(C₂H₅)₂ → [the surface with 1 C₂H₅ on its Sr atom and 1 F fewer] + ZnF(C₂H₅)", "eV": {"r²SCAN+rVV10": 1.99, "HSE06-D3(BJ)": 1.94, "rev-vdW-DF2": 2.01, "RPBE": 2.26, "ωB97M-V": 1.99}, "agreement": "The 4 methods with dispersion agree on the sign, and span 0.07 eV, or 4% of r²SCAN+rVV10's value. RPBE, without dispersion, has the same sign as r²SCAN+rVV10."}, {"quantity": "energy of the whole removal from this site by that reagent", "definition": "[the starting surface] + Zn(C₂H₅)₂ → [the surface without its Sr atom and 2 F] + SrF(C₂H₅) + ZnF(C₂H₅)", "eV": {"r²SCAN+rVV10": 8.38, "HSE06-D3(BJ)": 8.25, "rev-vdW-DF2": 7.79, "RPBE": 6.63, "ωB97M-V": 8.49}, "agreement": "The 4 methods with dispersion agree on the sign, and span 0.70 eV, or 8% of r²SCAN+rVV10's value. RPBE, without dispersion, has the same sign as r²SCAN+rVV10."}], "states": {"about": "All of these are r²SCAN+rVV10's, unless a key names another method. An atom's number is its place in the cell, and a bonded neighbour is any atom within about 1.3 times the sum of the covalent radii. A slab's gap and edges are those of the whole thin slab at its k-points, surface states and underside included, so they aren't the material's own. Where a molecule has no bound empty level, its LUMO is a state of its box. The dipole is the whole cell's, and is positive where its positive end is on top. Numbers differ from state to state. Positions are those of the reacting atom, its ligands and their bonded neighbours, or of the atoms around a vacancy, with the vacuum along +z.", "each": [{"state": "the starting surface", "formula": "Sr₂₇F₅₄", "bonded_neighbours_Å": {"Sr21": "F45 2.47, F70 2.49, F71 2.49, F65 2.49, F43 2.50, F63 2.50, F44 2.50"}, "bonds_that_tie_it_to_the_surface_Å": {"Sr21": [2.47, 2.49, 2.49, 2.49, 2.5, 2.5, 2.5]}, "bader_charges_e": {"Sr21": 1.72}, "gap_eV": {"r²SCAN+rVV10": 7.2, "HSE06-D3(BJ)": 8.32}, "band_edges_from_the_vacuum_eV": {"r²SCAN+rVV10": {"highest_filled": -8.15, "lowest_empty": -0.95}, "HSE06-D3(BJ)": {"highest_filled": -9.22, "lowest_empty": -0.9}}, "dipole_e_Å": 0.0, "positions_Å": "Sr21 10.19 3.53 13.45; F43 10.19 1.17 12.61; F44 12.23 4.70 12.61; F45 10.19 3.53 10.98; F63 8.15 4.70 12.61; F65 12.23 2.35 14.26; F70 10.19 5.88 14.25; F71 8.15 2.35 14.26"}, {"state": "the surface with 1 C₂H₅ on its Sr atom and 1 F fewer", "formula": "Sr₂₇C₂H₅F₅₃", "other_starts_relaxed_by_dft_lie_higher_by_eV": [0.0, 0.0, 0.1], "bonded_neighbours_Å": {"Sr21": "F45 2.48, F65 2.48, F70 2.48, F43 2.48, F44 2.49, F63 2.49, H83 2.71, H84 2.72, C81 2.84"}, "bonds_that_tie_it_to_the_surface_Å": {"Sr21": [2.48, 2.48, 2.48, 2.48, 2.49, 2.49]}, "ligands'_bonds_to_metal_atoms_Å": ["C₂H₅: C81–Sr20 2.87, C81–Sr21 2.84, C81–Sr22 2.87"], "rise_from_its_starting_place_Å": 0.0, "bader_charges_e": {"Sr21": 1.7, "C81": -0.49, "sum over the ligands": -0.79}, "gap_eV": {"r²SCAN+rVV10": 3.64, "HSE06-D3(BJ)": 4.25}, "band_edges_from_the_vacuum_eV": {"r²SCAN+rVV10": {"highest_filled": -4.66, "lowest_empty": -1.02}, "HSE06-D3(BJ)": {"highest_filled": -5.23, "lowest_empty": -0.98}}, "dipole_e_Å": -0.07, "positions_Å": "Sr20 8.15 7.06 13.45; Sr21 10.19 3.50 13.44; Sr22 12.23 7.06 13.45; F43 10.19 1.17 12.60; F44 12.20 4.72 12.61; F45 10.19 3.52 10.97; F63 8.18 4.72 12.61; F65 12.23 2.35 14.24; F70 8.15 2.35 14.24; C81 10.19 5.84 15.06; C82 10.19 7.06 16.00; H83 11.05 5.21 15.37; H84 9.32 5.22 15.37; H85 11.06 7.71 15.85; H86 10.18 6.82 17.07; H87 9.33 7.73 15.84"}, {"state": "C₂H₆", "formula": "C₂H₆", "bonded_neighbours_Å": {"H1": "C2 1.09"}, "bader_charges_e": {"H1": -0.02, "C2": 0.06}}, {"state": "HF", "formula": "HF", "bonded_neighbours_Å": {"H1": "F2 0.92"}, "bader_charges_e": {"H1": 0.72, "F2": -0.72}}, {"state": "the surface without its Sr atom and 2 F", "formula": "Sr₂₆F₅₂", "other_starts_relaxed_by_dft_lie_higher_by_eV": [0.28, 0.48], "bonded_neighbours_Å": {"F62": "Sr20 2.35, Sr19 2.44, Sr18 2.46", "F42": "Sr26 2.36, Sr23 2.44, Sr8 2.46", "F43": "Sr21 2.41, Sr24 2.41, Sr9 2.51", "F44": "Sr9 2.38, Sr18 2.38, Sr8 2.38", "F68": "Sr19 2.34, Sr23 2.34", "Sr20": "F62 2.35, F50 2.39, F51 2.41, F69 2.43, F52 2.46, F65 2.49", "Sr26": "F42 2.36, F50 2.38, F53 2.41, F63 2.43, F56 2.46, F65 2.48", "Sr24": "F58 2.36, F61 2.40, F43 2.41, F67 2.44, F56 2.46, F64 2.47"}, "gap_eV": {"r²SCAN+rVV10": 5.98, "HSE06-D3(BJ)": 7.01}, "dipole_e_Å": 0.24, "positions_Å": "Sr20 8.00 7.05 13.36; Sr24 8.29 14.25 13.37; Sr26 6.03 10.44 13.36; F42 4.12 11.61 12.62; F43 6.28 15.40 12.67; F44 10.20 3.54 10.73; F62 8.04 4.81 12.62; F68 7.66 2.07 14.63"}, {"state": "SrF(C₂H₅)", "formula": "SrC₂H₅F", "other_starts_relaxed_by_dft_lie_higher_by_eV": [0.0], "bonded_neighbours_Å": {"Sr1": "F2 2.10, C3 2.50, C4 2.82"}, "bader_charges_e": {"Sr1": 1.58, "F2": -0.83, "C3": -0.44}, "homo_lumo_gap_eV": {"r²SCAN+rVV10": 2.41, "HSE06-D3(BJ)": 2.65}, "positions_Å": "Sr1 8.36 9.83 7.87; F2 8.99 10.53 9.75; C3 7.24 7.61 7.67; C4 8.63 7.10 7.27; H5 6.90 7.09 8.57; H6 6.52 7.37 6.88; H7 9.39 7.28 8.05; H8 9.01 7.58 6.35; H9 8.72 6.02 7.06"}, {"state": "SrF₂", "formula": "SrF₂", "bonded_neighbours_Å": {"Sr1": "F3 2.11, F2 2.11"}, "bader_charges_e": {"Sr1": 1.68, "F3": -0.84}}, {"state": "Zn(C₂H₅)₂", "formula": "ZnC₄H₁₀", "bonded_neighbours_Å": {"Zn1": "C2 1.93, C9 1.93"}, "bader_charges_e": {"Zn1": 0.78, "C9": -0.31}}, {"state": "ZnF(C₂H₅)", "formula": "ZnC₂H₅F", "bonded_neighbours_Å": {"Zn1": "F2 1.74, C3 1.90"}, "bader_charges_e": {"Zn1": 0.99, "F2": -0.72, "C3": -0.27}}]}, "run_times": ["r²SCAN+rVV10 relaxation in our DFT code, with the learned potential PET-MAD choosing the steps, 11 runs (78 to 87 atoms): 25 to 191 s each on 16 vCPUs (AMD EPYC, Intel Xeon).", "r²SCAN+rVV10 single point in our DFT code, with a search for lower electronic states, 11 runs (78 to 87 atoms): 33 to 114 s each on 16 vCPUs (AMD EPYC, Intel Xeon).", "search for low forms with the learned potential PET-MAD and D3(BJ), 5 runs (78 to 87 atoms): 1,188 to 2,594 s each on 16 vCPUs (AMD EPYC, Intel Xeon).", "search for low forms with the learned potential PET-MAD and D3(BJ) (81 atoms): 1,567 s on 32 vCPUs (AMD EPYC).", "rev-vdW-DF2 single point in our DFT code, with a search for lower electronic states, 4 runs (78 to 87 atoms): 29 to 50 s each on 16 vCPUs (AMD EPYC).", "RPBE single point in our DFT code, with a search for lower electronic states, 4 runs (78 to 87 atoms): 20 to 45 s each on 16 vCPUs (AMD EPYC).", "HSE06-D3(BJ) single point in our DFT code, with a search for lower electronic states, 3 runs (78 to 81 atoms): 13 to 14 s each on one H200.", "ωB97M-V single point in our DFT code, with a search for lower electronic states, 2 runs (78 to 81 atoms): 20 to 23 s each on one H200.", "HSE06-D3(BJ) single point in our DFT code, with a search for lower electronic states (87 atoms): 15 s on one H100.", "ωB97M-V single point in our DFT code, with a search for lower electronic states, 2 runs (78 to 87 atoms): 22 to 41 s each on one H100.", "search for a molecule's low forms with the learned potential OrbMol-v2, 6 runs (2 to 15 atoms): 8 to 43 s each on 8 vCPUs (AMD EPYC, Intel Xeon).", "r²SCAN+rVV10 relaxation of a molecule in our DFT code, with the learned potential OrbMol-v2 choosing the steps, 7 runs (2 to 15 atoms): 12 to 49 s each on 16 vCPUs (AMD EPYC, Intel Xeon).", "r²SCAN+rVV10 single point of a molecule in our DFT code, with a search for lower electronic states, 7 runs (2 to 15 atoms): 29 to 178 s each on 8 vCPUs (AMD EPYC, Intel Xeon).", "rev-vdW-DF2 single point of a molecule in our DFT code, with a search for lower electronic states, 6 runs (2 to 15 atoms): 18 to 64 s each on 8 vCPUs (AMD EPYC).", "RPBE single point of a molecule in our DFT code, with a search for lower electronic states, 6 runs (2 to 15 atoms): 9 to 60 s each on 8 vCPUs (AMD EPYC, Intel Xeon).", "HSE06-D3(BJ) single point of a molecule in our DFT code, with a search for lower electronic states, 4 runs (2 to 9 atoms): 19 to 87 s each on 8 vCPUs (AMD EPYC).", "ωB97M-V single point of a molecule in our DFT code, with a search for lower electronic states, 3 runs (2 to 8 atoms): 65 to 75 s each on 8 vCPUs (AMD EPYC).", "a run of our DFT code that needed more memory (9 atoms): 95 s on 8 vCPUs (AMD EPYC).", "ωB97M-V single point of a molecule in our DFT code, with a search for lower electronic states (9 atoms): 17 s on one H100.", "HSE06-D3(BJ) single point of a molecule in our DFT code, with a search for lower electronic states, 2 runs (9 to 15 atoms): 10 to 13 s each on one H200.", "ωB97M-V single point of a molecule in our DFT code, with a search for lower electronic states, 2 runs (9 to 15 atoms): 15 to 20 s each on one H200.", "r²SCAN+rVV10 single point of the bulk crystal in our DFT code, with a search for lower electronic states (3 atoms): 4 s on 16 vCPUs (AMD EPYC).", "rev-vdW-DF2 single point of the bulk crystal in our DFT code, with a search for lower electronic states (3 atoms): 4 s on 16 vCPUs (AMD EPYC).", "RPBE single point of the bulk crystal in our DFT code, with a search for lower electronic states (3 atoms): 3 s on 16 vCPUs (AMD EPYC).", "HSE06-D3(BJ) single point of the bulk crystal in our DFT code, with a search for lower electronic states (3 atoms): 30 s on 16 vCPUs (AMD EPYC).", "ωB97M-V single point of the bulk crystal in our DFT code, with a search for lower electronic states (3 atoms): 18 s on one H200."]}